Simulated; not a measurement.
{"formula": "Rb3Cr(O2)4", "space_group": "I-42m", "property": "band gap and magnetic moments under pressure", "method": {"name": "r²SCAN, from cells of slightly less and more volume with the shape and atoms relaxed, at 0 K", "program": "dft", "known_error": "In our tests of r²SCAN on nine mostly stiff crystals without moments, the gap's dE/d ln V was on average 1.0 eV from the measured one and its dE/dP 7 meV per GPa, though a soft crystal's error per GPa can be many times that, and those tests say nothing of a magnet's slopes."}, "notes": ["The remaining notes are on the crystal's structure and ground state.", "r²SCAN can choose the wrong magnetic order, or give one to a crystal that really has none."], "caution": "Some of these results are doubtful; see the notes after them.", "values": {"gap_slope_with_pressure_meV_per_GPa": 10.2, "gap_slope_with_log_volume_eV": -0.36, "least_direct_gap_slope_with_log_volume_eV": -1.07, "log_moment_slope_with_log_volume": 0.28, "hydrostatic_bulk_modulus_GPa": 35.5}, "structure": {"cell": {"a": 6.979, "c": 7.793}, "sites": [["Rb", "2a", 0, 0, 0], ["Rb", "4d", 0, 0.5, 0.25], ["Cr", "2b", 0, 0, 0.5], ["O", "8i", 0.1288, 0.1288, 0.3245], ["O", "8i", 0.1976, 0.1976, 0.4862]], "relaxed_in": "r²SCAN", "starting_structure": "a calculated one from the Materials Cloud three-dimensional crystals database, as copied in the data set Massive Atomic Diversity"}, "ground_state": {"method": "r²SCAN", "program": "dft", "energy_above_hull_meV_per_atom": 231, "band_gap_eV": 2.53, "magnetic_order": "ferromagnetic", "kind_of_order_is_decided_in_this_method": false}, "notes_on_the_results": {"notes": ["With 2% less and more volume (steps of 0.02 in ln V), and the shape and atoms relaxed, in the same magnetic order, the pressure changes by +0.75 and −0.67 GPa, which is a bulk modulus of 35.5 GPa. Each 1% of volume changes a by 0.26% and c by 0.47%.", "The r²SCAN gap changes by +7 meV when squeezed and by −7 meV when stretched, so dE/d ln V is −0.36 eV and dE/dP is 10.2 meV per GPa.", "The least direct gap changes by +21 meV when squeezed and by −22 meV when stretched, so its dE/d ln V is −1.07 eV and its dE/dP is 30.1 meV per GPa.", "The integral of the spin density's size, which is 0.14 μB per atom, changes by −0.55% when squeezed and by +0.55% when stretched, so d ln m/d ln V is 0.28. The net moment doesn't change.", "A slope of under 1 eV in the volume is within the method's error, so even its sign is unsure.", "The remaining notes are on the crystal's structure and ground state.", "The magnetic order is undecided, since the lowest states are too close to rank with confidence.", "The gap depends on the order: in r²SCAN and on the same k-points, another state, with opposed spins and no net moment, has a gap that is 0.06 eV wider.", "Without a U, the gap in r²SCAN of a compound with moments on an open d shell can be several times too narrow."]}, "run_times": {"this_property": ["r²SCAN relaxation in a fixed cell, 5 runs (12 atoms, 192 k-points, spin-polarised): from 8 s (2 steps) to 23 s (5 steps) on 16 vCPUs (AMD EPYC), summing to 76 s.", "r²SCAN single point with band energies, 3 runs (12 atoms, 192 k-points, bands at 37 k-points, spin-polarised): 9 to 11 s each on 16 vCPUs (AMD EPYC), summing to 29 s.", "Together these used 28 vCPU-minutes."]}}